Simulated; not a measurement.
{"formula": "ZrSb", "space_group": "P6_3/mmc", "property": "relaxed structure and formation energy", "method": {"name": "r²SCAN+rVV10", "program": "dft"}, "notes": ["A learned potential took the relaxation's first steps, and DFT finished it. No distortion of lower symmetry was looked for, except any that an order of spins or orbitals brings, so the crystal may be unstable against one.", "The values with spin–orbit coupling rest on a further run, with no atom moved. All the others leave it out.", "The hull is built from a list of measured and predicted phases of these elements, in the same method. Most of those were relaxed by a learned potential and then loosely by DFT, which in a few left the potential's cell as it was.", "In our tests the cohesive energies of 22 transition metals missed by 0.4 eV per atom on average, and a compound carries its elements' errors in proportion.", "The states at the Fermi level are averaged over about 0.1 eV."], "structure": {"cell": {"a": 4.148, "c": 6.785}, "sites": [["Zr", "2a", 0, 0, 0], ["Sb", "2c", "1/3", "2/3", 0.25]], "relaxed_in": "r²SCAN+rVV10", "before_relaxation": {"source": "a calculated one from the Alexandria database", "space_group": "P6_3/mmc", "cell": {"a": 4.131, "c": 6.923}, "sites": [["Zr", "2a", 0, 0, 0], ["Sb", "2c", "1/3", "2/3", 0.25]]}}, "values": {"formation_energy_eV_per_atom": -0.805, "energy_above_hull_meV_per_atom": 33, "cohesive_energy_eV_per_atom": 5.19, "band_gap_eV": 0.0, "states_at_fermi_level_per_eV_per_atom": 0.65, "unenhanced_sommerfeld_coefficient_mJ_per_K2_per_mol_of_atoms": 1.54, "density_g_per_cm3": 7.0, "volume_Å3_per_atom": 25.27, "magnetic_order": "none", "formation_energy_with_spin_orbit_eV_per_atom": -0.806, "band_gap_with_spin_orbit_eV": 0.0, "states_at_fermi_level_with_spin_orbit_per_eV_per_atom": 0.65, "dimensions_of_bonding": 3, "is_polar": false, "nearest_neighbours_Å": {"Zr–Sb": 2.93}, "neighbours": {"Zr": "6 Sb at 2.93 Å and 2 Zr at 3.39 Å", "Sb": "6 Zr at 2.93 Å [trigonal prism]"}, "lowest_mixture_of_other_formulas": [{"formula": "Zr10Sb7", "space_group": "P-31m", "share_of_atoms": 0.618, "formation_energy_eV_per_atom": -0.86, "structure_is_from": "our own calculations"}, {"formula": "Zr5Sb9", "space_group": "P4/n", "share_of_atoms": 0.382, "formation_energy_eV_per_atom": -0.688, "structure_is_by_analogy": true}], "energy_above_that_mixture_meV_per_atom": -11}, "notes_on_the_results": {"notes": ["The formation energy is relative to ω-Zr (lower in r²SCAN+rVV10 than its usual form) and rhombohedral Sb.", "The crystal lies 33 meV per atom above another structure of this formula, one from the Materials Project in space group Cmcm. That structure has a formation energy of −0.837 eV per atom and 23.5 Å³ per atom, and is listed with 12 atoms in its primitive cell. On its own mesh of k-points, that structure's gap is zero in r²SCAN+rVV10 (a full calculation may find another magnetic order, and a gap that differs by about 1 eV). The Materials Project or the COD lists a sample in that space group.", "The relaxed crystal is itself among the listed phases, one built by analogy with a form of TiSb.", "No lower state came from starting with parallel or opposed spins."], "on_the_method": {"known_error": "On compounds with a large volume per atom in our tests, it missed measured formation enthalpies by 0.06 eV per atom and volumes by 1.7% on average. Its competing phases and elements may have used any of our builds. Put on one zero, their energies agreed within 0.13 meV per atom in nine of ten, but about one magnetic run in fifty ended in another state."}}, "run_times": {"relaxation_and_ground_state": ["The learned potential PET-MAD, first guess at the structure, which DFT may not use (4 atoms): 12 s on 4 vCPUs (AMD EPYC).", "r²SCAN+rVV10 single point, 8 runs: from 6 s (4 atoms, 486 k-points, light settings) to 17 s (8 atoms, 243 k-points, spin-polarised, light settings) on 4 vCPUs (Intel Xeon), summing to 81 s.", "r²SCAN+rVV10 single point, 3 runs (8 atoms, 300 k-points, spin-polarised, light settings): 8 to 13 s each on 16 vCPUs (Intel Xeon), summing to 33 s.", "r²SCAN+rVV10 relaxation (4 atoms, 486 k-points, 4 steps): 12 s on 4 vCPUs (Intel Xeon).", "r²SCAN+rVV10 relaxation (4 atoms, 2,560 k-points, 5 steps): 9 s on 16 vCPUs (Intel Xeon).", "r²SCAN+rVV10 single point with band energies (4 atoms, 600 k-points, bands at 188 k-points): 15 s on 4 vCPUs (Intel Xeon).", "r²SCAN+rVV10 single point with density of states (4 atoms, 1,764 k-points): 13 s on 4 vCPUs (Intel Xeon).", "r²SCAN+rVV10+SOC single point with density of states (4 atoms, 1,764 k-points): 9 s on 16 vCPUs (AMD EPYC).", "Together these used 22 vCPU-minutes."]}}